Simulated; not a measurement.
{"formula": "Co2VO3(PO4)", "space_group": "Cm", "property": "electric field gradients and quadrupole couplings", "method": {"name": "r²SCAN+U (U = 2.3 eV on Co and 1 eV on V)", "program": "dft", "known_error": "In our tests on 74 crystals, none a known magnet or with a U, 83 quadrupole couplings lay typically 10% from the measured ones, but small ones can be far off, and in four salts with nearly degenerate d orbitals Fe's Mössbauer splittings were mostly 1.6 to 3 times too large."}, "notes": ["The gradients are for atoms at rest. Vzz is the tensor's principal value of largest size. A coupling is the size of eQVzz/h, for the isotope's tabulated quadrupole moment Q (Stone, IAEA, INDC(NDS)-0833, 2021). A site's number counts its element's sites in the structure's order.", "The gradients are those of the magnetic state, whose order, uneven filling of the orbitals or slight distortion can give a site a gradient or an asymmetry that the structure's symmetry forbids. Where it makes a site's atoms differ, the largest is given. An NQR line leaves out the hyperfine field of that order, which would split it.", "The remaining notes are on the crystal's structure and ground state.", "In our tests on oxides, the gap in r²SCAN with a U missed measured ones by 0.5 eV on average, and was about as often too wide as too narrow.", "r²SCAN+U can choose the wrong magnetic order, or give one to a crystal that really has none."], "caution": "The crystal's structure or ground state is in some doubt; see the notes after the results.", "values": {"sites": {"Co": {"Vzz_1e21_V_per_m2": 7.95, "asymmetry": 0.08, "isotope": "59Co", "quadrupole_coupling_size_MHz": 80.7, "highest_NQR_line_MHz": 17.3}, "V": {"Vzz_1e21_V_per_m2": 8.66, "asymmetry": 0.39, "Vzz_axis": "towards a neighbouring O", "isotope": "51V", "quadrupole_coupling_size_MHz": 10.9, "highest_NQR_line_MHz": 2.3}, "P": {"Vzz_1e21_V_per_m2": 3.13, "asymmetry": 0.28}, "O1": {"Vzz_1e21_V_per_m2": 2.82, "asymmetry": 0.8, "isotope": "17O", "quadrupole_coupling_size_MHz": 1.75, "highest_NQR_line_MHz": 0.478}, "O2": {"Vzz_1e21_V_per_m2": 10.1, "asymmetry": 0.05, "isotope": "17O", "quadrupole_coupling_size_MHz": 6.27, "highest_NQR_line_MHz": 1.88}, "O3": {"Vzz_1e21_V_per_m2": 8.44, "asymmetry": 0.14, "isotope": "17O", "quadrupole_coupling_size_MHz": 5.22, "highest_NQR_line_MHz": 1.56}, "O4": {"Vzz_1e21_V_per_m2": 8.96, "asymmetry": 0.65, "isotope": "17O", "quadrupole_coupling_size_MHz": 5.55, "highest_NQR_line_MHz": 1.56}, "O5": {"Vzz_1e21_V_per_m2": -4.22, "asymmetry": 0.53, "isotope": "17O", "quadrupole_coupling_size_MHz": 2.61, "highest_NQR_line_MHz": 0.747}}}, "structure": {"cell": {"a": 6.364, "b": 8.432, "c": 4.773, "beta": 102.69}, "sites": [["Co", "4b", 0, 0.1906, 0], ["V", "2a", 0.2526, 0, 0.5962], ["P", "2a", 0.722, 0, 0.4071], ["O", "2a", 0.1181, 0, 0.2426], ["O", "2a", 0.5227, 0, 0.5426], ["O", "2a", 0.9134, 0, 0.6725], ["O", "4b", 0.2224, 0.3501, 0.2265], ["O", "4b", 0.2575, 0.171, 0.7883]], "relaxed_in": "r²SCAN+U (U = 2.3 eV on Co and 1 eV on V)", "starting_structure": "a calculated one from the Open Quantum Materials Database"}, "ground_state": {"method": "r²SCAN+U", "program": "dft", "energy_above_hull_meV_per_atom": 9, "magnetic_order": "ferromagnetic", "kind_of_order_is_decided_in_this_method": false}, "notes_on_the_results": {"notes": ["By Löwdin's projections, V's d orbitals hold 3.18 electrons, and dxy + dx²−y² − (dxz + dyz)/2 − dz² is +0.26, with z along the axis of Vzz. These counts move charge from anions to cations, so they compare only between sites with like neighbours, and to about 0.03 electron. A positive imbalance makes Vzz more positive, but uneven p orbitals, which aren't counted, often outweigh it.", "The remaining notes are on the crystal's structure and ground state.", "The magnetic order is undecided, since the lowest states are too close to rank with confidence.", "The electrons with a U may settle in several states, and this is the lowest that a search found in this cell."]}, "run_times": {"this_property": ["r²SCAN+U single point with electric field gradients (11 atoms, 360 k-points, spin-polarised): 39 s on 16 vCPUs (AMD EPYC).", "r²SCAN+U single point (11 atoms, 360 k-points, spin-polarised): 48 s on 16 vCPUs (AMD EPYC).", "Together these used 23 vCPU-minutes."]}}